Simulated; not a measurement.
{"formula": "Ca4SmO(BO3)3", "space_group": "Cm", "property": "Pockels effect", "method": {"name": "r²SCAN perturbation theory for χ⁽²⁾, the Raman tensors, the Born charges and the vibrations at Γ, in a clamped cell at 0 K and at low optical frequency", "program": "Our DFT code, with our own scripts for combining those by Veithen, Gonze and Ghosez's formula", "known_error": "In our tests on ten bulk crystals with gaps over 1.5 eV in r²SCAN, a main entry was typically 16% from the measured one and 0.6 to 1.3 times it, but three or four times off against films of AlN and GaN, and other entries were rougher."}, "notes": ["r is in Voigt's notation, with x along a, y along b and z normal to both. Symmetry gives the entries that aren't listed, and all change sign in the inverted crystal.", "Each largest value is over all polarisations of the light and directions of the field. The field's sense, which isn't given, is the one that makes r positive, and its parts' signs follow that.", "A field E changes the refractive index n by −n³rE/2.", "The electrons' and the ions' parts are given for the six largest entries only.", "The tests that give the known error had no compound of Sm.", "The remaining notes are on the crystal's structure and ground state.", "Sm is calculated as trivalent, with its 4f electrons held in the core, so their moment and levels are left out. Its PAW file is pslibrary's, regenerated with an added f projector that was set by agreement with VASP.", "Sm's empty 4f level may really lie below the conduction band, and narrow the gap.", "The gap in r²SCAN is usually too narrow, unless a real 4f level lies inside it."], "values": {"largest_r_pm_per_V": 2.36, "largest_n3r_pm_per_V": 12.7, "largest_n3r_over_the_permittivity_along_the_field_pm_per_V": 1.19, "of_the_largest_r": {"light_polarised": "at θ = 44° from z and φ = 36° from x", "field": "at θ = 53° from z and φ = −59° from x", "electrons_part_pm_per_V": 0.9, "ions_part_pm_per_V": 1.46, "clamped_permittivity_along_the_field": 11.5, "vibrations_that_give_most": [{"frequency_cm-1": 397, "part_pm_per_V": 0.29, "kinetic_energy": "96% on O"}, {"frequency_cm-1": 110, "part_pm_per_V": 0.26, "kinetic_energy": "56% on Ca and 35% on O"}]}, "of_the_largest_n3r_over_the_permittivity": {"light_polarised": "at θ = 39° from z and φ = 0° from x", "field": "at θ = 42° from z and φ = 0° from x", "refractive_index": 1.752, "r_pm_per_V": 2.32, "electrons_part_pm_per_V": 0.92, "ions_part_pm_per_V": 1.4, "clamped_permittivity_along_the_field": 10.4, "vibrations_that_give_most": [{"frequency_cm-1": 110, "part_pm_per_V": 0.46, "kinetic_energy": "56% on Ca and 35% on O"}, {"frequency_cm-1": 397, "part_pm_per_V": 0.41, "kinetic_energy": "96% on O"}]}, "r_pm_per_V": {"r42": -1.73, "r62": -1.27, "r31": 1.16, "r33": 1.11, "r21": -1.1, "r53": 0.93, "r11": 0.89, "r13": 0.72, "r23": -0.69, "r51": 0.35}, "electrons_parts_pm_per_V": {"r42": -0.53, "r62": -0.77, "r31": 0.49, "r33": 0.34, "r21": -0.77, "r53": 0.48}, "ions_parts_pm_per_V": {"r42": -1.2, "r62": -0.5, "r31": 0.67, "r33": 0.77, "r21": -0.32, "r53": 0.45}, "refractive_indices_for_light_polarised": {"at θ = 27° from z and φ = 180° from x": 1.724, "along b": 1.75, "at θ = 63° from z and φ = 0° from x": 1.758}}, "structure": {"cell": {"a": 8.093, "b": 15.981, "c": 3.574, "beta": 101.35}, "sites": [["Ca", "4b", 0, 0.1129, 0], ["Ca", "4b", 0.1242, 0.3176, 0.331], ["Sm", "2a", 0.3578, 0, 0.6705], ["B", "2a", 0.7355, 0, 0.3736], ["B", "4b", 0.3106, 0.1944, 0.7558], ["O", "2a", 0.1822, 0, 0.0901], ["O", "2a", 0.5618, 0, 0.2762], ["O", "4b", 0.1543, 0.1708, 0.5578], ["O", "4b", 0.3215, 0.4252, 0.4222], ["O", "4b", 0.3273, 0.269, 0.9502], ["O", "4b", 0.4496, 0.1437, 0.7547]], "relaxed_in": "r²SCAN", "starting_structure": "a measured one from the Crystallography Open Database"}, "ground_state": {"method": "r²SCAN", "program": "our DFT code", "energy_above_hull_meV_per_atom": 0, "magnetic_order_without_4f_moments": "none"}, "notes_on_the_results": {"notes": ["The electrons' response keeps r²SCAN's own gap, which is about 5.1 eV on its k-mesh, though a mesh can miss the band edges. The cell is clamped, as above its acoustic resonances, so the part that a piezoelectric strain adds is left out.", "The product n³r is largest for about the same light and field as r."]}, "run_times": {"this_property": ["Our DFT code, r²SCAN DFPT Raman tensors and χ⁽²⁾ with their ground state (18 atoms, 20 k-points, 24-point k-mesh for the field's response in a reduced basis): 7.2 min on 16 vCPUs (Intel Xeon).", "Our DFT code, r²SCAN DFPT Γ-point phonons, permittivity and Born charges with their ground state (18 atoms, 48 k-points): 7.3 min on 16 vCPUs (AMD EPYC).", "Together these used 3.9 vCPU-hours."]}}